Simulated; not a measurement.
{"formula": "SrGeF", "space_group": "R-3m", "property": "relaxed structure and formation energy", "method": {"name": "r²SCAN", "program": "dft", "known_error": "On oxides and halides in our tests, it missed measured formation enthalpies by 0.07 eV per atom and volumes by 1% on average. Its competing phases and elements may have used one too. Put on one zero, their energies agreed within 0.13 meV per atom in nine of ten, but about one magnetic run in fifty ended in another state."}, "notes": ["A learned potential took the relaxation's first steps, and DFT finished it. No distortion of lower symmetry was looked for, except any that an order of spins or orbitals brings, so the crystal may be unstable against one.", "The hull is built from a list of measured and predicted phases of these elements, in the same method. Most of those were relaxed by a learned potential and then loosely by DFT, which in a few left the potential's cell as it was.", "The formation energy is relative to fcc Sr (ferromagnetic in r²SCAN, unlike the real metal; the moments lower that metal by about 8 meV per Sr atom), diamond Ge and F₂ molecules.", "Our list of phases has no other structure of this formula, so none was compared."], "values": {"formation_energy_eV_per_atom": -2.374, "energy_above_hull_meV_per_atom": 32, "cohesive_energy_eV_per_atom": 4.56, "band_gap_eV": 0.73, "gap_is_direct": true, "least_direct_gap_eV": 0.73, "density_g_per_cm3": 4.76, "volume_Å3_per_atom": 20.84, "magnetic_order": "none", "dimensions_of_bonding": 3, "is_polar": false, "nearest_neighbours_Å": {"Sr–F": 2.5, "Ge–Ge": 2.57}, "neighbours": {"Sr": "4 F (1 at 2.50 and 3 at 2.52 Å) and 3 Ge at 3.18 Å [SrF₄, all to one side, with angles of 70 and 108°]", "Ge": "3 Ge at 2.57 Å and 3 Sr at 3.18 Å", "F": "4 Sr (1 at 2.50 and 3 at 2.52 Å) [FSr₄ tetrahedron]"}, "lowest_mixture_of_other_formulas": [{"formula": "SrF2", "space_group": "Fm-3m", "share_of_atoms": 0.5, "formation_energy_eV_per_atom": -4.24, "structure_is_from": "the Materials Project"}, {"formula": "SrGe2", "space_group": "P-3m1", "share_of_atoms": 0.5, "formation_energy_eV_per_atom": -0.572, "structure_is_from": "the Materials Project"}], "energy_above_that_mixture_meV_per_atom": 32}, "structure": {"cell": {"a": 4.085, "c": 25.956}, "sites": [["Sr", "6c", 0, 0, 0.1017], ["Ge", "6c", 0, 0, 0.3528], ["F", "6c", 0, 0, 0.1978]], "relaxed_in": "r²SCAN", "before_relaxation": {"source": "a calculated one from the Alexandria database", "space_group": "R-3m", "cell": {"a": 4.126, "c": 26.25}, "sites": [["Sr", "6c", 0, 0, 0.1015], ["Ge", "6c", 0, 0, 0.353], ["F", "6c", 0, 0, 0.1981]]}}, "notes_on_the_results": {"notes": ["Through its 4 F, Sr shares edges with 3 Sr, and corners with 6 Sr (Sr–F–Sr 108°). That count leaves out Ge.", "No moments survive from a start with parallel spins.", "The band gap is direct, at the zone-boundary point k = (0, 0, 1.5). Here k is in the reciprocal axes of the conventional cell.", "At its size, the gap in r²SCAN is typically 20 to 40% too narrow, by our tests, and can be under half the real one."]}, "run_times": {"relaxation_and_ground_state": ["The learned potential PET-MAD, first guess at the structure, which DFT may not use (6 atoms): 15 s on 4 vCPUs (AMD EPYC).", "r²SCAN single point, 2 runs (6 atoms): 7 s (100 k-points, spin-polarised) and 14 s (392 k-points) on 4 vCPUs (AMD EPYC).", "r²SCAN relaxation (6 atoms, 100 k-points, 6 steps): 9 s on 4 vCPUs (AMD EPYC).", "r²SCAN single point with band energies, 2 runs (6 atoms, 242 k-points): 9 s (bands at 38 k-points) and 18 s (bands at 150 k-points) on 4 vCPUs (AMD EPYC).", "Together these used 4.8 vCPU-minutes."]}}